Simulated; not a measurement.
{"formula": "Ba2Mn3(SeO3)6", "space_group": "P2_1/c", "property": "Bader charges", "method": {"name": "r²SCAN+U (U = 1.7 eV on Mn), with Bader's analysis of the density", "program": "our DFT code", "known_error": "In our tests on over 100 crystals, our DFT code's and VASP's mean charges of an element differed by 0.01 e in the median, and by about 0.3 e at most, in perchlorates, where our DFT code's match a calculation with all the electrons."}, "notes": ["Sites are numbered by element in the order of the structure's list, and are given only where an element's atoms differ by 0.05 e or more.", "A Bader charge is not an oxidation state: in a salt it's usually smaller, and in an alloy it also counts how the atoms share the space.", "Our own script averages the atoms' charges, and gives any maximum of the density on a bond between two like atoms of a non-metal or metalloid to those atoms.", "The remaining notes are on the crystal's structure and ground state.", "In our tests on oxides of divalent Mn or Ni, the gap in r²SCAN with a U was mostly too narrow, by up to 1.8 eV.", "r²SCAN+U can choose the wrong magnetic order, or give one to a crystal that really has none."], "structure": {"cell": {"a": 5.49, "b": 9.097, "c": 17.79, "beta": 94.57}, "sites": [["Ba", "4e", 0.0195, 0.1648, 0.7965], ["Mn", "2a", 0, 0, 0], ["Mn", "4e", 0.4849, 0.5002, 0.8355], ["Se", "4e", 0.0089, 0.1405, 0.568], ["Se", "4e", 0.4963, 0.1481, 0.187], ["Se", "4e", 0.4999, 0.7042, 0.5466], ["O", "4e", 0.0908, 0.1823, 0.0793], ["O", "4e", 0.1382, 0.6078, 0.8533], ["O", "4e", 0.2378, 0.6375, 0.5769], ["O", "4e", 0.261, 0.5997, 0.2533], ["O", "4e", 0.2837, 0.0675, 0.2398], ["O", "4e", 0.2816, 0.0435, 0.5825], ["O", "4e", 0.2958, 0.0681, 0.9322], ["O", "4e", 0.3956, 0.1821, 0.3788], ["O", "4e", 0.4449, 0.1744, 0.7187]], "relaxed_in": "r²SCAN+U (U = 1.7 eV on Mn)", "starting_structure": "a measured one from the Crystallography Open Database"}, "values": {"mean_charges_e": {"Ba": 1.7, "Mn": 1.78, "Se": 2.06, "O": -1.17}, "charges_of_unlike_sites_e": {"Mn1": 1.61, "Mn2": 1.87, "O1": -1.17, "O2": -1.19, "O3": -1.2, "O4": -1.2, "O5": -1.15, "O6": -1.14, "O7": -1.19, "O8": -1.17, "O9": -1.15}, "mean_basin_volumes_Å3": {"Ba": 24.1, "Mn": 9.1, "Se": 15.9, "O": 15.1}}, "ground_state": {"method": "r²SCAN+U", "program": "our DFT code", "energy_above_hull_meV_per_atom": 0, "magnetic_order": "antiferromagnetic"}, "run_times": {"this_property": ["Our DFT code, r²SCAN+U single point with Bader charges (116 atoms, 24 k-points, spin-polarised): 8.7 min on 32 vCPUs (Intel Xeon)."]}}